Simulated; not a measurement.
{"formula": "LaY3Se4", "space_group": "P6_3/mmc", "property": "plasma frequency and Fermi velocity", "method": {"name": "r²SCAN+rVV10", "program": "The DFT code and BoltzTraP2 26.3.1", "known_error": "In our tests on 28 metals, its plasma frequencies missed the measured ones by 13% in the median and were mostly too high, most of all in the magnets Fe and FeSn, at 1.7 and 2.6 times the measured."}, "notes": ["BoltzTraP2 interpolated the bands from 768 irreducible k-points. The sums over the Fermi surface are at 300 K, without spin–orbit coupling. The plasma frequency is Drude's, unscreened. All electrons are taken to have one mean free path λ, which isn't calculated. Correlations that make electrons heavier are left out."], "structure": {"cell": {"a": 4.081, "c": 27.47}, "sites": [["La", "2c", "1/3", "2/3", 0.25], ["Y", "2a", 0, 0, 0], ["Y", "4f", "1/3", "2/3", 0.6201], ["Se", "4e", 0, 0, 0.1793], ["Se", "4f", "1/3", "2/3", 0.06]], "relaxed_in": "r²SCAN+rVV10", "starting_structure": "a calculated one from the Alexandria database"}, "values": {"plasma_frequency_eV": 3.46, "rms_fermi_velocity_1e5_m_per_s": 4.92, "resistivity_times_mean_free_path_1e-16_ohm_m2": 22.4, "lowest_plasma_frequency_eV": 3.04, "highest_plasma_frequency_eV": 4.19, "resistivity_times_mean_free_path_along_best_axis_1e-16_ohm_m2": 17.0, "resistivity_times_mean_free_path_along_worst_axis_1e-16_ohm_m2": 26.7}, "ground_state": {"method": "r²SCAN+rVV10", "program": "dft", "energy_above_hull_meV_per_atom": 8, "magnetic_order": "none"}, "notes_on_the_results": {"notes": ["The plasma frequency is 3.04 eV in the ab plane and 4.19 along c, with a root mean square of 3.46. On their own k-mesh, these sums have 0.47 states per eV and atom at the Fermi level.", "The resistivity times λ is 26.7 × 10⁻¹⁶ Ω m² in the ab plane and 17.0 along c, with a harmonic mean of 22.4."]}, "run_times": {"this_property": ["r²SCAN+rVV10 single point with band energies, 10 runs (16 atoms, 200 k-points): from 14 s (bands at 38 k-points) to 56 s (bands at 320 k-points) on 16 vCPUs (AMD EPYC), summing to 6.2 min.", "BoltzTraP2, band interpolation and Boltzmann transport, 5 runs (16 atoms, 10 bands): from 4 s (38 irreducible k-points) to 10 s (768 irreducible k-points) on 4 vCPUs (Intel Xeon), summing to 27 s.", "Together these used 1.7 vCPU-hours."]}}